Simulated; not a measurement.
{"formula": "Ba3GaPu2O9", "space_group": "P-3m1", "property": "magnetic ground state among collinear orders", "method": {"name": "r²SCAN", "program": "dft", "known_error": "On compounds of Ce, Yb and the actinides in our tests, it told rightly whether a magnet has a net moment or is an antiferromagnet in 29 of 41, and gave moments to 30 of 43 that have no magnetic order."}, "notes": ["The moments are spins alone, and a site's is that within a sphere whose radius is about 0.4 of its atom's shortest bond.", "A label such as O1 counts that element's sites, in the structure's order.", "The values with spin–orbit coupling rest on a further run, with no atom moved and the spins started along c. All the others leave it out. A small change in an actinide's spin doesn't show that the coupling matters little.", "The polarisation is averaged over about 0.1 eV.", "A partly filled 5f shell has several states in r²SCAN, and a calculation can end in one that is up to 0.1 eV per atom above the lowest, with another gap and another ranking of the magnetic orders.", "The moments on plutonium are the spins alone, without the orbital moment, which opposes the spin and is usually as large or larger. The real moments on plutonium, and their order, may be quite different, or they may vanish.", "r²SCAN can give a metal moments that are too large, or that the real one lacks, and can choose the wrong order."], "caution": "Some of these results are doubtful; see the notes after them.", "structure": {"cell": {"a": 5.961, "c": 7.369}, "sites": [["Ba", "1a", 0, 0, 0], ["Ba", "2d", "1/3", "2/3", 0.3429], ["Ga", "1b", 0, 0, 0.5], ["Pu", "2d", "1/3", "2/3", 0.8195], ["O", "3e", 0.5, 0, 0], ["O", "6i", 0.1601, 0.8399, 0.6581]], "relaxed_in": "r²SCAN", "starting_structure": "a calculated one from the Alexandria database"}, "values": {"magnetic_order": "ferromagnetic", "kind_of_order_is_decided_in_this_method": true, "net_moment_μB_per_formula_unit": 7.0, "magnetisation_T": 0.36, "site_moments_μB": {"Pu": 3.16, "O1": -0.07, "O2": -0.04}, "spin_polarisation_at_fermi_level_percent": 100, "whole_band_gap_of_the_insulating_spin_eV": 3.42, "with_spin_orbit": {"sizes_of_spin_moments_μB": {"Pu": 2.94}, "net_spin_moment_μB_per_formula_unit": 6.66}, "without_it_on_the_same_k_points": {"sizes_of_spin_moments_μB": {"Pu": 3.16}, "net_spin_moment_μB_per_formula_unit": 7.0}, "list_of_orders_from_another_structure_or_filling": [{"order": "parallel spins", "energy_meV_per_magnetic_atom": 0}, {"order": "spins opposed in none of the Pu–Pu pairs at 4.35 Å and all at 5.83 Å", "energy_meV_per_magnetic_atom": 4.1}, {"order": "spins opposed in 2/3 of the Pu–Pu pairs at 4.35 Å and 2/3 at 5.83 Å", "energy_meV_per_magnetic_atom": 17.2}, {"order": "spins opposed in 1/3 of the Pu–Pu pairs at 4.35 Å and 1/3 at 5.83 Å", "energy_meV_per_magnetic_atom": 33}, {"order": "spins opposed in all of the Pu–Pu pairs at 4.35 Å and none at 5.83 Å", "energy_meV_per_magnetic_atom": 48}]}, "ground_state": {"method": "r²SCAN", "program": "dft", "energy_above_hull_meV_per_atom": 29}, "notes_on_the_results": {"notes": ["By their coarse meshes of k-points, the list's energies can be several meV off.", "The runs in the list of orders had another structure, spin state or filling of the orbitals than the ground state, so their energies don't measure the coupling of its spins.", "The pairs that O bridges at over 140° are Pu–O–Pu at 4.35 Å (180°).", "This is the lowest state found from 18 collinear starts. The list's distances and energies, per Pu, are from rougher runs with fewer k-points, on one structure close to the final one. With the two compared states relaxed and with the full k-points, the best other state lies 4.2 meV per Pu higher. The list leaves out further states, from +49 up.", "Parallel spins gain 53 meV per Pu on leaving the crystal's symmetry, under which the electrons share a degenerate level's orbitals equally. That comes from filling some of those orbitals rather than others, together with the distortion, and mostly from the filling if the atoms hardly move.", "Spin–orbit coupling, which the search of orders leaves out, splits an f shell's levels by itself, so the real crystal may gain nothing by distorting.", "It is a half-metal, with its gap in the minority spin. r²SCAN puts the filled 5f levels of plutonium too high and the empty ones too low, which can close a gap, and then makes its magnetic order and spin polarisation unreliable. Such salts are usually insulators, so the real crystal may well have a gap.", "Spin–orbit coupling takes the ground state's density of states at the Fermi level from 0.21 to 0.33 per eV per atom."]}}